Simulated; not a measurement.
{"formula": "NiSn3(PO4)4", "space_group": "Pm", "property": "electronic permittivity and Born charges", "method": {"name": "HSE06 perturbation theory, with the ions held, on the structure from r²SCAN+U (U = 2.4 eV on Ni), in its magnetic order", "program": "dft", "known_error": "In our tests of HSE06 on 15 magnetic insulators, beside four in which it gave no value or didn't finish, the electronic permittivity was typically 6% from the measured one, and no crystal's mean error was much over 10%, except in two compounds of Eu, whose values were 20 and 51% too high."}, "notes": ["The indices and the reflectance, at normal incidence, hold well below the gap and above the vibrations, and the polarisability is by Clausius and Mossotti's relation. A single permittivity is a mean over directions, and the single index and the reflectance follow from the mean electronic permittivity. The principal indices are listed lowest first, and the birefringence is their spread.", "Tensors have x along a and y in the plane of a and b, and a Born tensor is that of the atom at its site's listed position, with a row for each direction of the field. An element's sites are numbered in the structure's order.", "The structure's stability wasn't tested in HSE06.", "The values leave out spin–orbit coupling.", "The remaining notes are on the crystal's structure and ground state.", "In our tests on oxides of divalent Mn or Ni, the gap in r²SCAN with a U was mostly too narrow, by up to 1.8 eV.", "r²SCAN+U can choose the wrong magnetic order, or give one to a crystal that really has none."], "caution": "Some of these results are doubtful; see the notes after them.", "values": {"electronic_permittivity": 3.19, "refractive_index": 1.78, "principal_refractive_indices": [1.757, 1.794, 1.802], "birefringence": 0.045, "reflectance_below_the_gap": 0.079, "electronic_polarisability_Å3_per_formula_unit": 30.3, "electronic_permittivity_tensor": [[3.09, 0, -0.03], [0, 3.25, 0], [-0.03, 0, 3.21]], "born_charges_e": [{"site": "Ni", "mean": 2.44, "tensor": [[2.42, 0, -0.03], [0, 2.48, 0], [-0.16, 0, 2.43]]}, {"site": "Sn1", "mean": 4.37, "tensor": [[4.34, 0, -0.36], [0, 4.86, 0], [0.31, 0, 3.89]]}, {"site": "Sn2", "mean": 4.39, "tensor": [[4.2, 0, -0.18], [0, 4.43, 0], [0.07, 0, 4.53]]}, {"site": "Sn3", "mean": 3.41, "tensor": [[3.45, 0, -0.29], [0, 3.22, 0], [-0.54, 0, 3.57]]}, {"site": "P1", "mean": 3.68, "tensor": [[3.14, 0, 0.39], [0, 3.75, 0], [-0.15, 0, 4.16]]}, {"site": "P2", "mean": 3.62, "tensor": [[3.47, 0, -0.05], [0, 3.37, 0], [-0.25, 0, 4.01]]}, {"site": "P3", "mean": 3.68, "tensor": [[3.65, 0, -0.69], [0, 2.98, 0], [0.37, 0, 4.42]]}, {"site": "P4", "mean": 3.51, "tensor": [[3.26, 0, 0.53], [0, 3.41, 0], [-0.44, 0, 3.86]]}, {"site": "O1", "mean": -1.93, "tensor": [[-2.85, 0, -1.03], [0, -1.45, 0], [-0.87, 0, -1.49]]}, {"site": "O2", "mean": -1.56, "tensor": [[-2.1, 0, 0.44], [0, -1.12, 0], [0.57, 0, -1.45]]}, {"site": "O3", "mean": -1.81, "tensor": [[-1.16, 0, -0.1], [0, -1.2, 0], [-0.03, 0, -3.06]]}, {"site": "O4", "mean": -1.61, "tensor": [[-1.03, 0, 0.19], [0, -1.06, 0], [0.45, 0, -2.74]]}, {"site": "O5", "mean": -1.83, "tensor": [[-1.38, 0, 0.71], [0, -0.78, 0], [0.58, 0, -3.34]]}, {"site": "O6", "mean": -1.77, "tensor": [[-1.21, 0, 0.01], [0, -1.05, 0], [0.21, 0, -3.04]]}, {"site": "O7", "mean": -1.67, "tensor": [[-2.1, 0, 0.77], [0, -0.83, 0], [0.82, 0, -2.09]]}, {"site": "O8", "mean": -1.8, "tensor": [[-2.77, 0, -0.62], [0, -1.06, 0], [-0.82, 0, -1.57]]}, {"site": "O9", "mean": -1.81, "tensor": [[-1.69, 0.11, 0.64], [-0.08, -2.06, -0.35], [0.5, -0.39, -1.69]]}, {"site": "O10", "mean": -1.95, "tensor": [[-1.69, 0.18, -0.55], [0.18, -2.64, -0.46], [-0.51, -0.4, -1.5]]}, {"site": "O11", "mean": -1.92, "tensor": [[-1.79, -0.17, 0.45], [-0.5, -2.67, -0.52], [0.36, -0.35, -1.31]]}, {"site": "O12", "mean": -1.89, "tensor": [[-1.5, 0.02, -0.39], [-0.07, -2.61, -0.64], [-0.41, -0.46, -1.55]]}]}, "structure": {"cell": {"a": 4.98, "b": 6.018, "c": 10.054, "beta": 90.4}, "sites": [["Ni", "1a", 0.0382, 0, -0.0023], ["Sn", "1a", 0.3761, 0, 0.5099], ["Sn", "1b", 0.5359, 0.5, 0.9456], ["Sn", "1b", 0.8743, 0.5, 0.4421], ["P", "1a", 0.5703, 0, 0.8184], ["P", "1a", 0.7839, 0, 0.314], ["P", "1b", 0.1046, 0.5, 0.1227], ["P", "1b", 0.3569, 0.5, 0.6535], ["O", "1a", 0.0597, 0, 0.3842], ["O", "1a", 0.2719, 0, 0.8379], ["O", "1a", 0.6378, 0, 0.6681], ["O", "1a", 0.8114, 0, 0.1665], ["O", "1b", 0.1645, 0.5, 0.268], ["O", "1b", 0.2603, 0.5, 0.7985], ["O", "1b", 0.6568, 0.5, 0.6505], ["O", "1b", 0.7986, 0.5, 0.0972], ["O", "2c", 0.2442, 0.3001, 0.0495], ["O", "2c", 0.2277, 0.2958, 0.5803], ["O", "2c", 0.6082, 0.1933, 0.3749], ["O", "2c", 0.717, 0.2008, 0.8887]], "relaxed_in": "r²SCAN+U (U = 2.4 eV on Ni)", "starting_structure": "a calculated one from the Materials Project"}, "ground_state": {"method": "r²SCAN+U", "program": "dft", "energy_above_hull_meV_per_atom": 113, "magnetic_order": "antiferromagnetic"}, "notes_on_the_results": {"notes": ["Where the gap without exact exchange is narrow or closed, as it is here, HSE06's electronic permittivity can be far off."]}, "run_times": {"this_property": ["HSE06 single point (48 atoms, 20 k-points, spin-polarised): 3.1 min on 16 vCPUs (Intel Xeon).", "HSE06 DFPT permittivity and Born charges with their ground state (48 atoms, 20 k-points, further k-points of its own for the field's response, spin-polarised): 51 min on 32 vCPUs (Intel Xeon).", "Together these used 28 vCPU-hours."]}}